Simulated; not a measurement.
{"formula": "ZrOS", "space_group": "P2_13", "property": "surface energy and band edges", "of": {"face": "(2 1 0)", "termination": "O, with O at 0.31 Å and S at 0.39 Å beneath it as cut"}, "method": {"name": "r²SCAN on a slab, with HSE06 for the band edges that are marked so", "program": "dft", "known_error": "In our tests on ten faces, ionisation energies were on average 0.4 eV off in HSE06 and 0.8 in r²SCAN, and up to 1.1 and 1.7 too low (MgO), and seven faces' affinities 0.3 and 0.4 eV off on average, and up to 0.9 and 1.2; the surface energy is untested."}, "notes": ["The band edges are the crystal's own, and leave out the face's states in the gap.", "The cut breaks 10.9 Zr–S (2.59 to 2.74 Å) and 5.5 Zr–O (2.09 Å) bonds per nm², for the two new faces together.", "The slab is bare and stoichiometric. A learned potential (PET-OMat) chose its cut and starting positions, from which r²SCAN relaxed it, with its middle held. A reconstruction may have been missed.", "The remaining notes are on the crystal's structure and ground state.", "The gap in r²SCAN is typically 20 to 30% too narrow, by our tests."], "caution": "Some of these results are doubtful; see the notes after them.", "values": {"surface_energy_J_per_m2": 1.09, "ionisation_energy_eV": 6.71, "electron_affinity_eV": 3.86, "ionisation_energy_hse06_eV": 7.13, "electron_affinity_hse06_eV": 3.59, "gap_at_face_eV": 2.47, "filled_surface_states_above_valence_top_eV": 0.37, "tensile_surface_stress_averaged_over_directions_N_per_m": 1.6, "outer_atoms_move_out_from_slab_middle_A": {"O": -0.14}}, "structure": {"cell": {"a": 5.723}, "sites": [["Zr", "4a", 0.3213, 0.3213, 0.3213], ["O", "4a", 0.905, 0.905, 0.905], ["S", "4a", 0.5821, 0.5821, 0.5821]], "relaxed_in": "r²SCAN", "starting_structure": "a measured one from the Crystallography Open Database", "slab": {"atoms": 72, "thickness_A": 15.4, "surface_cell": {"a": 5.72, "b": 12.8, "gamma": 90.0}}}, "ground_state": {"method": "r²SCAN", "program": "dft", "energy_above_hull_meV_per_atom": 0, "magnetic_order": "none"}, "notes_on_the_results": {"notes": ["The surface stress isn't converged with thickness: a thinner slab gives 1.2 N/m.", "The remaining notes are on the crystal's structure and ground state.", "An estimate puts this formula's other structure higher. It rests on a stored DFT result in the DFT code's r²SCAN+rVV10, shifted by a fit to the scale of the DFT code's r²SCAN. Only the shift depends on a structure that a learned potential relaxed."]}, "run_times": {"this_property": ["The learned potential PET-OMat, first guess at the structure, which DFT may not use (12 atoms): 14 s on 4 vCPUs (AMD EPYC).", "The learned potential PET-OMat, screening and relaxations of candidate slabs, 3 runs (at most 128 atoms): from 84 s (1 face) to 6.0 min (9 faces) on 16 vCPUs (AMD EPYC), summing to 9.2 min.", "r²SCAN single point, 7 runs (cell with vacuum): from 15 s (36 atoms, 12 k-points) to 47 s (72 atoms, 8 k-points) on 16 vCPUs (AMD EPYC), summing to 2.9 min.", "r²SCAN single point, 6 runs: from 11 s (12 atoms, 72 k-points) to 31 s (48 atoms, 3 k-points, cell with vacuum) on 4 vCPUs (AMD EPYC), summing to 2.2 min.", "r²SCAN relaxation in a fixed cell, 6 runs (cell with vacuum): from 19 s (48 atoms, 4 k-points, 5 steps) to 2.8 min (72 atoms, 6 k-points, 6 steps) on 16 vCPUs, summing to 4.8 min.", "r²SCAN single point with band energies, 3 runs (cell with vacuum): from 49 s (72 atoms, 9 k-points, bands at 8 k-points) to 90 s (72 atoms, 8 k-points, bands at 18 k-points) on 16 vCPUs (AMD EPYC), summing to 3.3 min.", "r²SCAN single point with band energies (12 atoms, 54 k-points, bands at 1 k-point): 8 s on 4 vCPUs (AMD EPYC).", "HSE06 single point with band energies (12 atoms, 54 k-points, bands at 3 k-points): 23 s on 16 vCPUs (AMD EPYC).", "HSE06 single point, 3 runs (cell with vacuum): from 4.8 min (48 atoms, 4 k-points) to 7.8 min (36 atoms, 6 k-points) on 16 vCPUs (AMD EPYC), summing to 20 min.", "Together these used 11 vCPU-hours.", "These runs were for 3 cuts of its faces together."]}}